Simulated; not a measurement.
{"formula": "Li2EuSiSe4", "space_group": "I-42m", "property": "effective masses", "method": {"name": "r²SCAN without spin–orbit coupling or phonons, as the bare bands' conductivity masses, averaged over each edge's carriers at 300 K", "program": "The DFT code and BoltzTraP2 26.3.1", "known_error": "We have no test on magnets or on bands as narrow as its holes', whose masses depend strongly on the functional, and whose real carriers often hop as small polarons."}, "notes": ["A carrier's mass is the harmonic mean over directions.", "The distance to the next band is the least at one k-point, among the states within 0.1 eV of the edge.", "Spin–orbit coupling on its heavy atoms can change the masses markedly.", "The moments are held in their order, which a real crystal may have lost at 300 K. Another order, even of nearly the same energy, can halve or double a heavy mass.", "Values are capped at 50 mₑ. A heavier mass is only rough, and the interpolation's noise can make it far too light.", "r²SCAN puts europium's filled 4f states too high, so the holes here may be theirs where a real crystal's aren't.", "The remaining notes are on the crystal's structure and ground state.", "r²SCAN can make the volume of a compound of divalent Eu 5% too small.", "r²SCAN puts europium's filled 4f states too high, so the real gap may be much wider than r²SCAN's.", "r²SCAN can choose the wrong magnetic order, or give one to a crystal that really has none."], "caution": "Some of these results are doubtful; see the notes after them.", "structure": {"cell": {"a": 6.841, "c": 7.947}, "sites": [["Li", "4d", 0, 0.5, 0.25], ["Eu", "2a", 0, 0, 0], ["Si", "2b", 0, 0, 0.5], ["Se", "8i", 0.1938, 0.1938, 0.3376]], "relaxed_in": "r²SCAN", "starting_structure": "a calculated one, made by putting other elements into a structure from the Materials Project or the Crystallography Open Database and relaxing it with the learned potential PET-OMat"}, "values": {"electron_mass_mₑ": 0.41, "electron_masses_by_direction_mₑ": {"in the ab plane": 0.44, "along c": 0.35}, "electron_density_of_states_mass_mₑ": 0.4, "effective_density_of_conduction_states_at_300_K_per_cm3": 6.4e+18, "distance_to_the_next_conduction_band_of_its_spin_eV": 1.02, "hole_mass_mₑ": "over 50", "hole_masses_by_direction_mₑ": {"in the ab plane": "over 50", "along c": "over 50"}, "hole_density_of_states_mass_mₑ": "over 50", "distance_to_the_next_valence_band_of_its_spin_eV": 0.0}, "ground_state": {"method": "r²SCAN", "program": "dft", "energy_above_hull_meV_per_atom": 4, "magnetic_order": "antiferromagnetic"}, "notes_on_the_results": {"notes": ["Holes: 310 mₑ in the ab plane and 270 along c, with a harmonic mean of 300. Their density-of-states mass, with all bands and valleys, is 53 mₑ. At the edge's own wavevector, the next band of its spin lies 0.03 eV lower. Among the states within 0.1 eV of the edge, that vertical distance falls to zero.", "The gap of these bands, 0.70 eV, is well under HSE06's, 2.49, so their edges may be other states than the real ones, or have other shapes.", "The magnetic cell is twice as large as the crystal's primitive cell. That folds the bands, so the next band can be the same one, brought from another wavevector."]}, "run_times": {"this_property": ["r²SCAN single point with band energies, 6 runs (16 atoms, 96 k-points, spin-polarised): from 17 s (bands at 24 k-points) to 90 s (bands at 320 k-points) on 16 vCPUs (AMD EPYC), summing to 4.0 min.", "BoltzTraP2, band interpolation and Boltzmann transport (16 atoms, 16 bands, 116 irreducible k-points): 10 s on 4 vCPUs (AMD EPYC).", "Together these used 64 vCPU-minutes."]}}